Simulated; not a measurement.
{"formula": "CaCu4Al", "space_group": "Cmmm", "property": "optical response and colour of a metal", "method": {"name": "r²SCAN", "program": "dft", "known_error": "In our tests on 21 metals, its reflectance near 633 nm missed the measured one by 4 percentage points in the median, but by 19 to 28 in copper, TiN and AuAl₂, and in an earlier test by 38 in VN."}, "notes": ["The spectrum is that of independent particles, without local fields or spin–orbit coupling. The free electrons' damping isn't calculated, but taken as 0.1 eV. The transitions between bands are smeared by 0.1 eV, and their lifetimes, which would smooth peaks and dips, are left out.", "A reflectance is a flat surface's at normal incidence, and the colour is that of its mirror reflection in daylight. They and ε are means over polarisations. The film is free-standing and has that mean ε, and the sunlight is AM1.5G. The sphere is far smaller than the wavelength, and a value for a range is a mean over photon energy.", "r²SCAN puts the filled d bands of Cu too high, so any transitions from them begin too low, in a true metal by some tenths of an eV.", "The lowest plasmon is taken as the first energy at which ε₁ rises through zero with an ε₂ under 2, or under 5 if that zero is sharp. The strongest peak of energy loss can lie far higher. Over 8 eV ε₁ often grazes zero, so the plasmon can be many eV wide, and another zero could have counted. Its energy hasn't been tested against measurement."], "structure": {"cell": {"a": 5.171, "b": 8.774, "c": 4.065}, "sites": [["Ca", "2a", 0, 0, 0], ["Cu", "4f", 0.25, 0.25, 0.5], ["Cu", "4i", 0, 0.3346, 0], ["Al", "2c", 0.5, 0, 0.5]], "relaxed_in": "r²SCAN", "starting_structure": "a guess, made by putting other elements into another crystal's structure, and relaxing or resizing it with learned potentials"}, "values": {"unscreened_plasma_energy_of_free_electrons_eV": 6.87, "least_unscreened_plasma_energy_over_polarisations_eV": 5.59, "polarisation_of_plasmon_and_onset": "along c", "lowest_plasmon_eV": 12.04, "interband_onset_eV": null, "reflectance_percent": {"450 nm": 54, "550 nm": 71, "633 nm": 80, "650 nm": 81}, "permittivity_at_633_nm": {"ε1": -13, "ε2": 6.7}, "interband_ε2": {"0.5 eV": 66, "0.75 eV": 32, "1 eV": 16, "1.25 eV": 15, "1.5 eV": 12, "2 eV": 6.0, "3 eV": 5.2, "5 eV": 4.8}, "plasmonic_quality_−ε1/ε2_at_633_nm": 1.9, "colour_CIELAB": {"L*": 88, "a*": 1, "b*": 15, "C*": 15}, "sunlight_absorbed_by_an_opaque_piece_percent": 23, "daylight_through_a_10_nm_film_percent": 46, "width_of_hyperbolic_range_eV": 0.0, "absorption_of_a_small_sphere_in_water_um2_per_um3": {"400 to 700 nm": 33, "700 to 1350 nm": 2.4}, "mean_interband_ε2_from_800_to_2500_nm": 24}, "ground_state": {"method": "r²SCAN", "program": "dft", "energy_above_hull_meV_per_atom": 0, "magnetic_order": "none"}, "notes_on_the_results": {"notes": ["The free electrons' plasma energy is 6.87 eV (5.6 along a, 7.1 along b and 7.7 along c). The plasmon is given for light polarised along c, where the crystal conducts best. With the transitions between bands, the lowest plasmon lies at 12.04 eV, where that polarisation's ε₁ rises through zero and ε₂, with the free electrons' part, is 1.1.", "Up to 8 eV, the mean ε₂ of the transitions between bands has a local peak of 6.5 at 3.7 eV. For light polarised along c, the ε₂ of the transitions between bands is already over 1 at 0.3 eV, the lowest energy that is looked at, so no onset is given. A clear window, in which it stays under 1 just above the plasmon, is looked for only where the plasmon lies under 5 eV.", "At 633 nm, depending on the polarisation, it reflects 76% along a, 80% along b and 83% along c, a contrast of 6 points by the unrounded values.", "The absorption of a small sphere of it in water has no strong, clear peak between 0.5 and 5 eV, but rises to 100 μm² per μm³ by 5 eV. The sphere's plasmon needs ε₁ near −3.5 and a small ε₂.", "From 3.21 eV to 3.52 eV, ε₁ is negative for one polarisation and positive for another. But to count as hyperbolic it has to be larger in size than ε₂ in both, and no such range is 0.05 eV wide. Within that stretch it comes nearest at 3.40 eV, where ε is −1.6 + 5.0i along a, 0.35 + 7.4i along b and −2.0 + 4.9i along c."]}, "run_times": {"this_property": ["r²SCAN single point with independent-particle optics (6 atoms, 672 k-points, 336-point k-mesh for the optics, 80 bands, k·p interpolation between the k-points): 71 s on 4 vCPUs (AMD EPYC)."]}}